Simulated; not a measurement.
{"step": "SiBrI2* → SiBrI* + I*", "face": "Mo₃Si(110)", "about": "Part of a network of reactions for the thermal atomic layer deposition of Mo3Si on itself. The slab was cut from the crystal at rev-vdW-DF2's lattice (a = 4.891 Å), and is 6.7 Å thick, with its lowest 44% of atoms held and Si outermost. In rev-vdW-DF2 it had the lowest surface energy of 15 endings of 5 low-index faces that aren't polar, each in its smallest cell, at chemical potentials midway between those of the film's equilibria with its two neighbouring solids. In rev-vdW-DF2's tests of this slab with Cl, CO and an adatom, a finer k-mesh than the energies' moved an energy of adsorption by up to 0.008 eV (0.5%), a wider cell (where the site was the same) by 0.005 eV (0.3%), and more held layers by 0.05 eV (3.1%), where the percentages are of those energies' mean size.", "method": "Plane-wave PAW DFT in our DFT code. rev-vdW-DF2 made the structures and vibrations, from starts that learned potentials proposed, and r²SCAN+rVV10, optB88-vdW and RPBE are single points on those structures. optB88-vdW is close kin to rev-vdW-DF2, so their agreement shows little, and RPBE has no dispersion, so it binds large fragments too weakly. A star marks what is adsorbed. Each fragment is alone in its cell on a clean face, where a film that grows is crowded and rough. Energies are electronic, with no zero-point energy unless they say so. The slab is Mo48Si24, with its lowest 32 atoms held, in a cell of 1.35 nm² by 22.5 Å, with a dipole correction. Its k-mesh is 2×2 shifted for structures and 3×3 shifted for energies, which are extrapolated from a Gaussian smearing of 0.2 eV. Each energy had a search for lower electronic states. rev-vdW-DF2's also tested for a magnet, and the other methods have spin only where it found one. Wavenumbers are with the slab held still, so by the reduced mass the stretch of a bond to one of its atoms is too low, by up to about half where that atom is much the lighter. Reactants and products are each at their lowest found, and apart, from runs that aren't among those timed here. Atoms count as bonded within 1.22 times the sum of their covalent radii plus 0.1 Å, and hollows of different stacking aren't told apart.", "search": "The learned potential PET-MAD began 18 scans and 40 guesses with the bonds half made, and refined the lowest, which it also tried at 24 other places. Another learned potential climbed from 32 copies of the lowest tops. DFT tried 3 of the lowest paths, and a lower one may exist. Moves between sites and conformers are taken to be faster than the step. One calculator jumped between all these structures, which is the likely cause of any warning on its trajectory's energy.", "known_errors": ["Against 15 barriers of small molecules on Ru, Rh, Ir and NiAl, derived from measurements (three are those of functionals that match molecular beams, one of them RPBE), the mean absolute error was 0.41 eV (46% of the mean size) in rev-vdW-DF2, 0.50 (55%) in r²SCAN+rVV10, 0.35 (39%) in optB88-vdW and 0.16 (18%) in RPBE. On average rev-vdW-DF2 put the 7 from the gas 0.56 eV (77%) too low, the 5 splittings on the surface 0.29 eV (31%) too low and the 3 recombinations 0.28 eV (22%) too high. In rev-vdW-DF2, 29 differences between them of over 0.2 eV (0.87 on average) were 58% off, and 86% had the right sign. So rev-vdW-DF2 missed our pass mark (0.2 eV and 25%, with differences under 50% off and 85% right in sign). RPBE met it. Trends between faces are barely tested. No measured case had a halogen, a precursor or a large ligand, or was on Mo or a silicide.", "A random 162 steps were searched again on PET-MAD alone, about three times as hard and from another seed. In rev-vdW-DF2 its top was over 0.1 eV lower (about 14% of a typical barrier) in 24, and that much higher in 11. Only 10 of the lower ones were converged saddles that lead to the products, and those were at most 0.5 eV lower.", "As a test of the program alone, VASP made r²SCAN+rVV10 single points on the same structures for 1099 steps of smaller fragments without spin. Its barriers differed from our DFT code's by a mean 0.004 eV (0.6% of their mean size), and by at most 0.03."], "outcome": "The top is a saddle that was converged on DFT's forces, with a negative curvature along its mode. DFT relaxations from its two sides gave the structures before and after it. Those could stop at 0.05 eV/Å, so either may be a shelf and no true minimum.", "top_above_the_reactants_eV": {"rev-vdW-DF2": 0.18, "r²SCAN+rVV10": 0.19, "optB88-vdW": 0.18, "RPBE": 0.2, "range": "0.02 eV, 11% of their mean size (0.01 eV without RPBE)"}, "reaction_energy_eV": {"rev-vdW-DF2": 0.07, "r²SCAN+rVV10": 0.02, "optB88-vdW": 0.08, "RPBE": 0.0, "range": "0.08 eV, of values near zero (0.06 eV without RPBE)", "signs": "too near zero to tell"}, "rates": {"about": "By transition-state theory, at kT/h over the highest in free energy of the top and the two sides, with no tunnelling, diffusion or count of equivalent paths. Where two fragments meet, a constant is per site, and is to be multiplied by both coverages. The adsorbate's atoms vibrate harmonically on a rigid slab, with imaginary modes and those under 50 cm⁻¹ raised to that, which understates the entropy of what is loosely bound.", "°C": [200, 300, 400], "forward": {"rev-vdW-DF2_zero_point_change_to_the_top_eV": -0.01, "rev-vdW-DF2_prefactor_over_the_top_at_300_°C_per_s": "4.2e+12", "log10_rate_constant_per_s": {"rev-vdW-DF2": [10.8, 11.1, 11.4], "r²SCAN+rVV10": [10.7, 11.0, 11.3], "optB88-vdW": [10.7, 11.1, 11.3], "RPBE": [10.6, 10.9, 11.2], "range": [0.2, 0.2, 0.2], "range_without_RPBE": [0.1, 0.1, 0.1]}}, "backward": {"rev-vdW-DF2_zero_point_change_to_the_top_eV": -0.01, "rev-vdW-DF2_prefactor_over_the_top_at_300_°C_per_s": "2.8e+12", "log10_rate_constant_per_s": {"rev-vdW-DF2": [11.3, 11.5, 11.7], "r²SCAN+rVV10": [10.7, 11.0, 11.3], "optB88-vdW": [11.4, 11.6, 11.8], "RPBE": [10.4, 10.8, 11.1], "range": [1.0, 0.8, 0.7], "range_without_RPBE": [0.7, 0.6, 0.5]}}}, "in_rev-vdW-DF2": {"apart": {"SiBrI2*": "Si to 1 Mo; I to 1 Mo (×2)", "SiBrI*": "Si to 1 Mo and 1 Si; I to 1 Mo", "I*": "I to 1 Mo and 1 Si"}, "along_the_path": {"before": {"eV_against_the_top_on_the_structures_mesh": -0.18, "parting_Si2–I4_Å": 2.68, "bonded": "Si to 1 Mo; I to 1 Mo (×2)"}, "top": {"eV_against_the_top_on_the_structures_mesh": 0.0, "parting_Si2–I4_Å": 3.35, "bonded": "Si to 1 Mo and 1 Si; I to 1 Mo; I to 1 Mo and 1 Si"}, "after": {"eV_against_the_top_on_the_structures_mesh": -0.05, "parting_Si2–I4_Å": 3.82, "bonded": "Si to 1 Mo and 1 Si; I to 1 Mo; I to 1 Mo and 1 Si"}}, "at_the_top": {"bonds_to_the_slab_Å": {"Si2–Mo(s)": [2.42], "Si2–Si(s)": [2.71], "I3–Mo(s)": [2.95], "I4–Mo(s)": [2.91], "I4–Si(s)": [3.04]}, "own_bonds_Å": {"Br1–Si2": 2.25, "Si2–I3": 2.59}, "bader_charge_e": -0.45, "bader_charges_e": {"Br1": -0.62, "Si2": 0.9, "I3": -0.35, "I4": -0.38}, "work_function_eV": {"clean": 4.7, "with_it": 4.88}, "d_band_centre_of_the_bonded_atoms_when_clean_eV": -0.28, "largest_move_of_a_slab_atom_Å": 0.15, "wavenumbers_cm-1": "64i 26 34 35 54 70 75 89 105 130 301 431", "structure_Å": "Br1 0.00 0.00 3.58; Si2 -0.85 -1.07 1.79; I3 -3.29 -1.60 2.48; I4 -0.03 -4.28 2.33; Mo(s) -0.20 -1.25 -0.53; Si(s) -1.79 0.75 0.02; Mo(s) -3.35 -1.50 -0.47; Mo(s) 0.63 -4.31 -0.49; Si(s) -1.71 -3.43 -0.06"}}, "run_times": ["a search for a fragment's poses with the learned potential PET-MAD (76 atoms): 280 s on 16 vCPUs (AMD EPYC).", "a search for a step's saddles with the learned potential PET-MAD (76 atoms): 342 s on 16 vCPUs (AMD EPYC).", "rev-vdW-DF2 search for a saddle and its ends in our DFT code, with the learned potential PET-MAD choosing the steps, 2 runs (76 atoms): 884 to 1,221 s each on 16 vCPUs (Intel Xeon).", "rev-vdW-DF2 relaxation of a slab in our DFT code (72 atoms): 31 s on 16 vCPUs (AMD EPYC).", "rev-vdW-DF2 single point on a slab in our DFT code, with a search for lower electronic states, 3 runs (72 to 76 atoms): 19 to 402 s each on 16 vCPUs (AMD EPYC, Intel Xeon).", "r²SCAN+rVV10 single point on a slab in our DFT code, with a search for lower electronic states, 2 runs (72 to 76 atoms): 95 to 125 s each on 16 vCPUs (AMD EPYC).", "optB88-vdW single point on a slab in our DFT code, with a search for lower electronic states, 2 runs (72 to 76 atoms): 30 to 83 s each on 16 vCPUs (AMD EPYC, Intel Xeon).", "RPBE single point on a slab in our DFT code, with a search for lower electronic states, 2 runs (72 to 76 atoms): 32 to 39 s each on 16 vCPUs (AMD EPYC).", "searches for saddles and their ends with a learned potential, and not DFT (76 atoms): 12 s on one shared H100.", "rev-vdW-DF2 force constants of an adsorbate by finite differences in our DFT code (76 atoms): 490 s on 16 vCPUs (Intel Xeon)."]}